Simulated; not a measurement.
{"formula": "Zn4Si2O7(OH)2·H2O", "space_group": "Imm2", "property": "relaxed structure and formation energy", "method": {"name": "r²SCAN", "program": "dft", "known_error": "On oxides and halides in our tests, it missed measured formation enthalpies by 0.07 eV per atom and volumes by 1% on average. Its competing phases and elements may have used any of our builds. Put on one zero, their energies agreed within 0.13 meV per atom in nine of ten, but about one magnetic run in fifty ended in another state."}, "notes": ["The hull is built from a list of measured and predicted phases of these elements, in the same method. Most of those were relaxed by a learned potential and then loosely by DFT, which in a few left the potential's cell as it was.", "The formation energy leaves out zero-point energy, which matters with so much hydrogen.", "A label such as H1 counts that element's sites, in the structure's order.", "The gap in r²SCAN is typically 20 to 30% too narrow, by our tests."], "structure": {"cell": {"a": 8.423, "b": 10.719, "c": 5.089}, "sites": [["Zn", "8e", 0.2029, 0.1623, 0], ["H", "4c", 0.3778, 0, 0.1736], ["H", "4c", 0.411, 0, 0.6481], ["Si", "4d", 0, 0.1465, 0.507], ["O", "2a", 0, 0, 0.5937], ["O", "2b", 0, 0.5, 0.027], ["O", "4c", 0.3041, 0, 0.0277], ["O", "4d", 0, 0.165, 0.1911], ["O", "8e", 0.16, 0.2061, 0.6343]], "relaxed_in": "r²SCAN", "before_relaxation": {"source": "a calculated one from the Materials Project", "space_group": "Pnn2", "cell": {"a": 8.383, "b": 10.732, "c": 5.199}, "sites": [["Zn", "4c", 0.169, 0.1731, 0], ["Zn", "4c", 0.2386, 0.8534, 0.0082], ["H", "4c", 0.0458, 0.4378, 0.0904], ["H", "4c", 0.1267, 0.5372, 0.6787], ["Si", "4c", 0.0308, 0.8538, 0.514], ["O", "2a", 0, 0, 0.5964], ["O", "2b", 0, 0.5, 0.9746], ["O", "4c", 0.0333, 0.8326, 0.2016], ["O", "4c", 0.1145, 0.2266, 0.6462], ["O", "4c", 0.1951, 0.5273, 0.5273], ["O", "4c", 0.2044, 0.8151, 0.639]]}}, "values": {"formation_energy_eV_per_atom": -1.883, "energy_above_hull_meV_per_atom": 14, "cohesive_energy_eV_per_atom": 4.53, "band_gap_eV": 3.84, "gap_is_direct": false, "least_direct_gap_eV": 4.04, "density_g_per_cm3": 3.48, "volume_Å3_per_atom": 11.49, "magnetic_order": "none", "dimensions_of_bonding": 3, "is_polar": true, "nearest_neighbours_Å": {"H–O": 0.97, "Si–O": 1.62, "Zn–O": 1.94}, "neighbours": {"Zn": "4 O (1 at 1.94, 2 at 1.95 and 1 at 1.97 Å) [ZnO₄ tetrahedron]", "H1 and H2": "1 O at 0.97 Å, facing 1 O at 2.07 to 2.13 Å (O–H···O 154 to 170°)", "Si": "4 O (1 at 1.62 and 3 at 1.63 Å) [SiO₄ tetrahedron, angles 106 to 113°]", "O1": "2 Si at 1.63 Å (149° apart)", "O2": "2 H at 0.97 Å (101° apart)", "O3": "1 H at 0.97 Å and 2 Zn at 1.94 Å (Zn–O–Zn 127°)", "O4 and O5": "1 Si at 1.62 to 1.63 Å and 2 Zn at 1.95 to 1.97 Å"}, "shortest_distances_of_other_pairs_Å": {"Zn–Si": 3.04, "Si–Si": 3.14, "Zn–Zn": 3.26}, "lowest_mixture_of_other_formulas": [{"formula": "Zn2SiO4", "space_group": "R-3", "share_of_atoms": 0.7, "formation_energy_eV_per_atom": -2.263, "structure_is_from": "the Materials Project"}, {"formula": "H2O", "space_group": "Cmc2_1", "share_of_atoms": 0.3, "formation_energy_eV_per_atom": -1.045, "structure_is_from": "the Materials Project"}], "energy_above_that_mixture_meV_per_atom": 14}, "measured": ["Measured at an unlisted temperature: a = 8.367 Å, b = 10.730 Å and c = 5.115 Å (Zeitschrift für Kristallographie, 1977; COD 9008269). The relaxed volume is 0.1% larger. In the measured cell, the relaxed fractional coordinates put every atom but H within 0.06 Å of its measured place, and every H within 0.13 Å. A measured place of H is often rough, above all where it was found with X-rays, which hardly see H and put it too near the atom that it is bonded to.", "The measured bulk modulus is 74 ± 3 GPa, at room temperature, from the elastic constants, on a single crystal (Li and Bass, Minerals, 2020).", "The measured isotropic shear modulus is 27 ± 2 GPa, at room temperature, from the elastic constants, on a single crystal (Li and Bass, Minerals, 2020).", "The measured isotropic Poisson's ratio is 0.345, at room temperature, by Brillouin spectroscopy, on a single crystal (Li and Bass, 2016).", "The measured longitudinal speed of sound is 5.61 km/s, at room temperature, from the elastic constants, on a single crystal (Li and Bass, Minerals, 2020).", "The measured transverse speed of sound is 2.77 km/s, at room temperature, from the elastic constants, on a single crystal (Li and Bass, Minerals, 2020).", "The measured heat capacity is 16.2 J/(K·mol of atoms), at 298 K, by relaxation calorimetry (Geiger and Dachs, American Mineralogist, 2009).", "The measured standard entropy is 18.48 J/(K·mol of atoms), from heat capacities by relaxation calorimetry (Dachs and Geiger, European Journal of Mineralogy, 2009).", "The measured elastic constants include C₁₁ = 88.2 GPa, C₁₂ = 73.5 GPa, C₁₃ = 43.9 GPa, C₃₃ = 119.7 GPa, C₄₄ = 15.9 GPa and C₆₆ = 25.5 GPa, at room temperature, by Brillouin spectroscopy, on a single crystal (Li and Bass, Minerals, 2020). In this crystal's measurements the axes have been renamed where needed, so that they should be the calculated cell's. The papers may name them otherwise.", "Measured: density 3.4 g/cm³ (hemimorphite).", "Measured: density 3.45 g/cm³ (hemimorphite).", "Measured: formation enthalpy -3865 kJ/mol for Zn4Si2H4O10, or -2.003 eV/atom (298.15 K, melt solution calorimetry).", "Measured: formation enthalpy -3865 kJ/mol for Zn4Si2H4O10 (298.15 K, melt solution calorimetry).", "Measured: volume 11.46 Å³/atom (70 K, diffraction).", "Measured: volume 11.48 Å³/atom (diffraction)."], "notes_on_the_results": {"notes": ["DFT reaches this structure both by itself and after a learned potential has taken the relaxation's first steps. No distortion of lower symmetry was looked for, except any that an order of spins or orbitals brings, so the crystal may be unstable against one.", "The crystal's relaxation began in space group Pnn2 with 40 atoms in the primitive cell, and ended within 0.03 Å of the higher symmetry of space group Imm2.", "Through its 4 O, Zn shares corners with 4 Zn (Zn–O–Zn 113 to 127°) and 3 Si. Through its 4 O, Si shares corners with 6 Zn and 1 Si (Si–O–Si 149°).", "The formation energy is relative to hcp Zn, H₂ molecules, diamond Si and O₂ molecules.", "No other structure of this formula was found to lie lower.", "The relaxed crystal is itself among the listed phases, one from the Materials Project, and the Materials Project or the COD lists a sample in its space group.", "No moments survive from a start with parallel spins.", "The band gap is indirect, from a point near k = (0, 0.86, 0.4) to Γ. The least direct gap lies at Γ. Here k is in the reciprocal axes of the conventional cell."]}, "run_times": {"relaxation_and_ground_state": ["The learned potential PET-MAD, first guess at the structure, which DFT may not use (40 atoms): 23 s on 4 vCPUs (Intel Xeon).", "r²SCAN single point, 2 runs (40 atoms, 24 k-points, spin-polarised): 17 to 25 s each on 16 vCPUs (AMD EPYC).", "r²SCAN single point (20 atoms, 45 k-points, spin-polarised): 12 s on 4 vCPUs (AMD EPYC).", "r²SCAN relaxation, 5 runs: from 9 s (20 atoms, 192 k-points, 2 steps) to 27 s (40 atoms, 16 k-points, 12 steps) on 16 vCPUs (AMD EPYC), summing to 95 s.", "r²SCAN relaxation (20 atoms, 45 k-points, 2 steps): 9 s on 4 vCPUs (AMD EPYC).", "r²SCAN single point with band energies (20 atoms, 45 k-points, bands at 55 k-points): 10 s on 16 vCPUs (AMD EPYC).", "r²SCAN single point with band energies, 2 runs (20 atoms, 45 k-points): 10 s (bands at 15 k-points) and 12 s (bands at 24 k-points) on 4 vCPUs (AMD EPYC).", "Together these used 44 vCPU-minutes."]}}